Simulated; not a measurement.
{"formula": "LiNb3O8", "space_group": "P2_1/c", "property": "formation and cohesive energy", "units": {"formation energy": "eV per atom", "cohesive energy": "eV per atom"}, "notes": ["The measured volume is a single paper's, mostly at room temperature, and other papers' can differ from it by 1 or 2%.", "These energies are for 0 K, without zero-point motion, and without spin–orbit coupling unless their method names it.", "The starting structure is a measured one from the Crystallography Open Database, with 48 atoms in the primitive cell.", "A method without structure_from relaxed the crystal itself. Its time sums all of its runs on this crystal, with any search of magnetic orders. A method with structure_from starts from that ground state, whose runs its time leaves out, and so does one with relaxed_again_from, which then relaxes the crystal by its own method. Runs on elements and free atoms, which many crystals share, are mostly left out too. Machines differ, so like runs' times can differ severalfold. K-points are counted before symmetry."], "calculated": {"the local density approximation": [{"method": "LDA", "program": "dft", "notes": ["Its PAW files were made for PBE, and in tests two programs' LDA formation energies typically differed by 0.01 eV per atom, and by 0.02 in oxides."], "values": {"formation energy": -2.948}, "volume_above_measured_percent": -3.4, "vCPU_hours": 0.35, "longest_run": "LDA relaxation (48 atoms, 18 k-points, 9 steps): 20 s on 16 vCPUs (AMD EPYC)"}], "GGAs": [{"method": "BLYP", "program": "dft", "values": {"formation energy": -2.791}, "volume_above_measured_percent": 8.1, "vCPU_hours": 0.76, "longest_run": "BLYP single point with band energies (48 atoms, 18 k-points, bands at 39 k-points): 49 s on 16 vCPUs (Intel Xeon)"}, {"method": "PBE", "program": "dft", "values": {"formation energy": -2.627}, "volume_above_measured_percent": 4.1, "vCPU_hours": 0.56, "longest_run": "PBE single point with band energies (48 atoms, 18 k-points, bands at 52 k-points): 36 s on 16 vCPUs (Intel Xeon)"}, {"method": "PBEsol", "program": "dft", "values": {"formation energy": -2.683}, "volume_above_measured_percent": 0.0, "vCPU_hours": 0.56, "longest_run": "PBEsol single point with band energies (48 atoms, 18 k-points, bands at 56 k-points): 46 s on 16 vCPUs (AMD EPYC)"}, {"method": "revPBE", "program": "dft", "values": {"formation energy": -2.483}, "volume_above_measured_percent": 7.2, "vCPU_hours": 0.56, "longest_run": "revPBE single point (48 atoms, 72 k-points): 32 s on 16 vCPUs (Intel Xeon)"}, {"method": "RPBE", "program": "dft", "values": {"formation energy": -2.477}, "volume_above_measured_percent": 8.3, "vCPU_hours": 0.63, "longest_run": "RPBE single point with band energies (48 atoms, 18 k-points, bands at 41 k-points): 42 s on 16 vCPUs (AMD EPYC)"}], "GGAs with dispersion forces": [{"method": "PBE+D3", "program": "dft", "values": {"formation energy": -2.641}, "volume_above_measured_percent": 0.8, "vCPU_hours": 0.42, "longest_run": "PBE+D3 single point (48 atoms, 80 k-points): 28 s on 16 vCPUs (AMD EPYC)"}, {"method": "revPBE+D3", "program": "dft", "values": {"formation energy": -2.518}, "volume_above_measured_percent": 0.4, "vCPU_hours": 0.54, "longest_run": "revPBE+D3 single point with band energies (48 atoms, 18 k-points, bands at 34 k-points): 28 s on 16 vCPUs (Intel Xeon)"}], "meta-GGAs": [{"method": "r²SCAN", "program": "dft", "values": {"formation energy": -2.864, "cohesive energy": 6.5}, "volume_above_measured_percent": 0.8, "vCPU_hours": 0.26, "H100_GPU_hours": 0.00088, "longest_run": "r²SCAN single point with band energies (48 atoms, 18 k-points, bands at 56 k-points): 45 s on 4 vCPUs (AMD EPYC 9R45)"}, {"method": "r²SCAN+D3", "program": "dft", "values": {"formation energy": -2.874}, "volume_above_measured_percent": -0.6, "vCPU_hours": 0.79, "longest_run": "r²SCAN+D3 single point (48 atoms, 80 k-points): 48 s on 16 vCPUs (Intel Xeon)"}, {"method": "r²SCAN+D4", "program": "dft", "values": {"formation energy": -2.908}, "volume_above_measured_percent": -0.2, "vCPU_hours": 0.51, "longest_run": "r²SCAN+D4 single point (48 atoms, 80 k-points): 35 s on 16 vCPUs (Intel Xeon)"}, {"method": "r²SCAN+rVV10", "program": "dft", "values": {"formation energy": -2.905, "cohesive energy": 6.63}, "volume_above_measured_percent": -0.6, "vCPU_hours": 0.55, "longest_run": "r²SCAN+rVV10 single point (48 atoms, 80 k-points): 36 s on 16 vCPUs (Intel Xeon)"}], "hybrid functionals": [{"method": "B3LYP", "program": "dft", "values": {"formation energy": -2.911}, "volume_above_measured_percent": 3.9, "vCPU_hours": 1.1, "H100_GPU_hours": 0.00088, "longest_run": "B3LYP relaxation (48 atoms, 9 k-points, 9 steps): 1.9 min on 16 vCPUs (AMD EPYC)"}, {"method": "HSE06", "program": "dft", "values": {"formation energy": -2.716}, "volume_above_measured_percent": 0.5, "vCPU_hours": 1.7, "H100_GPU_hours": 0.00088, "longest_run": "HSE06 single point with band energies (48 atoms, 12 k-points, bands at 4 k-points): 2.4 min on 16 vCPUs (Intel Xeon)"}, {"method": "HSE06+D3", "program": "dft", "values": {"formation energy": -2.691}, "volume_above_measured_percent": -2.9, "vCPU_hours": 1.5, "longest_run": "HSE06+D3 relaxation (48 atoms, 9 k-points, 9 steps): 2.1 min on 16 vCPUs (AMD EPYC)"}, {"method": "HSEsol", "program": "dft", "values": {"formation energy": -2.781}, "volume_above_measured_percent": -2.2, "vCPU_hours": 3.9, "H100_GPU_hours": 0.00088, "longest_run": "HSEsol relaxation (48 atoms, 9 k-points, 7 steps): 7.3 min on 16 vCPUs (AMD EPYC)"}, {"method": "PBE0", "program": "dft", "values": {"formation energy": -2.738}, "volume_above_measured_percent": 0.4, "vCPU_hours": 1.6, "H100_GPU_hours": 0.00088, "longest_run": "PBE0 relaxation (48 atoms, 9 k-points, 10 steps): 2.6 min on 16 vCPUs (AMD EPYC)"}, {"method": "r²SCAN0", "program": "dft", "values": {"formation energy": -2.9}, "volume_above_measured_percent": -1.3, "vCPU_hours": 1.8, "H100_GPU_hours": 0.00088, "longest_run": "r²SCAN0 single point with band energies (48 atoms, 12 k-points, bands at 3 k-points): 3.0 min on 16 vCPUs (Intel Xeon)"}, {"method": "r²SCANh", "program": "dft", "values": {"formation energy": -2.877}, "volume_above_measured_percent": -0.1, "vCPU_hours": 1.2, "H100_GPU_hours": 0.0017, "longest_run": "r²SCANh relaxation (48 atoms, 9 k-points, 8 steps): 2.7 min on 16 vCPUs (Intel Xeon)"}]}}